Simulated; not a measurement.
{"formula": "MnCu3", "space_group": "Pm-3m", "property": "barrier to an atom's migration", "of": {"atom": "Cu", "mechanism": "vacancy", "path": "the easiest"}, "method": {"name": "r²SCAN in a supercell, on paths from nudged elastic bands in the learned potential PET-OMat", "program": "The DFT code, with UPET 0.3.1 and ASE 3.30 for the paths", "known_error": "For vacancies in eight pure metals in our tests, plain r²SCAN missed measured barriers by 0.12 eV on average."}, "notes": ["The barrier is the least energy, above the lowest form of one isolated vacancy, at which the hops that were found join into an endless path. The energy to make the vacancy, its binding to other defects, and zero-point motion are left out.", "The supercell has 64 atoms and repeats every 10.4 Å, with the crystal's lattice held. The vacancy is neutral, since the crystal is a metal.", "The potential's own values and the size corrections come from structures that the learned potential PET-OMat relaxed and DFT didn't. The potential was trained on PBE.", "Each energy has its own size correction, for the strain between the defect and its periodic copies, which the potential finds in a cell of 256 atoms.", "PET-OMat takes no spins as input, and learned mostly from parallel ones.", "Fixed settings of the search for hops, unless a run says otherwise: BFGS relaxes the defect's forms to 0.015 eV/Å or for 150 steps, whichever comes first. A band starts with 5 to 9 images between its ends, and has springs of 1 eV/Å² and the improved tangent. FIRE moves it to 0.3 eV/Å or for 25 steps, and then, with its top image climbing and looser limits for the others, to 0.04 eV/Å or for 80 steps. A band that passes a resting place is split there. A top image that hasn't settled is then moved on its own, by BFGS. A hop is given up if its ends relax to other places, if over 0.12 eV/Å is left on its top image, or if an atom jumps over 2.2 Å between images. In a larger cell BFGS relaxes each form and saddle to 0.01 eV/Å or for 110 steps, with a saddle kept from moving along its band. Any band still running 120 minutes into the search is stopped, and so is any relaxation at 180 minutes.", "Fixed settings of DFT's correction of a hop: it takes up to 10 quasi-Newton steps, which start from the potential's force constants and move no atom over 0.2 Å. They end once the next is predicted to change the energy by under 0.02 eV, or 0.06 after the last that is allowed, and that change is added. A saddle whose first forces reach 0.15 eV/Å (rms) is also tested by a step off it, if any step is left.", "The remaining notes are on the crystal's structure and ground state.", "r²SCAN can give a metal moments that are too large, or that the real one lacks, and can choose the wrong order."], "caution": "Some of these results are doubtful; see the notes after them.", "values": {"barrier_eV": 0.73, "path_crosses_the_crystal": "in all three directions", "hops_calculated_in_DFT": [{"between": "two Cu sites", "length_Å": 2.6, "direction": "along ⟨110⟩", "saddle_above_the_lowest_form_eV": 0.73}], "neighbours_of_the_moving_atom": {"at_the_limiting_saddle": "4 Cu at 2.36 to 2.64 Å and 2 Mn at 2.47 Å", "nearest_other_atom_there": "Cu at 3.05 Å", "nearest_Cu_there_had_they_not_moved": "2.10 to 2.66 Å", "nearest_Cu_when_it_is_on_its_lattice_site": "8 at 2.60 Å"}, "size_correction_in_the_barrier_eV": 0.01, "by_the_learned_potential_alone": {"barrier_eV": 0.7, "energies_along_the_limiting_hop_without_size_correction_eV": [0.0, 0.22, 0.55, 0.69, 0.53, 0.2, 0.0], "limiting_hop_bows_by_Å": 0.1}}, "structure": {"cell": {"a": 3.673}, "sites": [["Mn", "1a", 0, 0, 0], ["Cu", "3c", 0, 0.5, 0.5]], "relaxed_in": "r²SCAN", "starting_structure": "an ordered model of a disordered alloy, made by putting other elements into a structure from the Materials Project or the Crystallography Open Database and relaxing it with the learned potential PET-OMat"}, "ground_state": {"method": "r²SCAN", "program": "dft", "energy_above_hull_meV_per_atom": 51, "magnetic_order": "antiferromagnetic"}, "notes_on_the_results": {"notes": ["For the vacancy, DFT's energy is that of a structure which the potential relaxed and DFT didn't, since DFT's forces on it were already small. Only hops between Cu's own sites were tried, though in an alloy a path through another element's may be lower.", "The supercell's net moment is 0.0 μB with the vacancy at rest, and 0.0 at the saddle. Each was started from one pattern of spins, and other states of the spins or orbitals, which weren't searched, could shift the barrier.", "On the potential's vacancy and saddle, r²SCAN found forces of 0.05 eV/Å (rms). Relaxing the saddle in r²SCAN moved atoms by up to 0.15 Å. That took 1 step for the saddle.", "In the supercell the potential has 0.69 eV for the saddle that limits its own easiest path, and on the same structures, with no atom moved, a second potential, MACE-MPA-0, has 0.68 eV.", "The search follows a limited number of forms and hops, and can miss a lower path. Of 3 candidate hops, 1 was followed to a saddle.", "The remaining notes are on the crystal's structure and ground state.", "Another structure of this formula, one from the Materials Project in space group P6_3/mmc, lies 16 meV per atom below the crystal.", "In its magnetic order, a distortion strains the crystal by up to 1.4%, which is averaged out in the structure that is given."]}, "run_times": {"this_property": ["The learned potential PET-OMat, relaxations and nudged elastic bands for a vacancy's hops (63 atoms, at least 1 path, minima and saddles relaxed again with 255 atoms): 56 s on 16 vCPUs (Intel Xeon).", "The learned potential PET-OMat, finite-difference Hessian to precondition DFT's steps, 2 runs (63 atoms): 25 to 26 s each on 4 vCPUs (Intel Xeon).", "r²SCAN single point, 3 runs (63 atoms, 4×4×4 k-mesh, spin-polarised): 2.9 to 3.4 min each on 16 vCPUs (AMD EPYC), summing to 9.6 min.", "Together these used 2.9 vCPU-hours."]}}